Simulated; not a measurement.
{"formula": "BaPdSn3", "space_group": "I4mm", "property": "core-level binding energy in X-ray photoemission", "of": {"line": "Ba 3d5/2"}, "method": {"name": "HSE06 without the valence electrons' spin–orbit coupling, with a core electron lifted to the Fermi level on one atom in a supercell of 40 atoms, and the valence electrons relaxed (ΔSCF)", "program": "dft", "known_error": "In our tests without moments, this calculation in HSE06 put 15 measured lines of elements past Ti too low by 0.4 to 2.8 eV, and in our runs it put the 3d lines of Ba and Cs about 5 eV below estimates that add r²SCAN's shift to the metal's measured line, so only differences between one element's crystals should be set against measurements."}, "notes": ["The energies are the calculation's own, with no measured line to set their scale. In the supercell, the DFT code's search for a lower state of the electrons was off. Satellites, vibrations and surfaces are left out."], "structure": {"cell": {"a": 4.934, "c": 11.219}, "sites": [["Ba", "2a", 0, 0, 0], ["Pd", "2a", 0, 0, 0.3501], ["Sn", "2a", 0, 0, 0.588], ["Sn", "4b", 0, 0.5, 0.2504]], "relaxed_in": "r²SCAN", "starting_structure": "a calculated one from the Materials Project"}, "values": {"binding_energy_from_the_fermi_level_eV": 776.01, "counted_from": "the Fermi level"}, "ground_state": {"method": "r²SCAN", "program": "dft", "energy_above_hull_meV_per_atom": 0, "magnetic_order": "none"}, "notes_on_the_results": {"notes": ["The same calculation in plain r²SCAN gives 778.92 eV. Part of that difference is the core's own, and alike in all of the element's crystals."]}, "run_times": {"this_property": ["HSE06 single point (5 atoms, 256 k-points): 37 s on 16 vCPUs (AMD EPYC).", "HSE06 ΔSCF core-level binding energy from a ground state and a spin-polarised core-hole run (40 atoms, 32 k-points): 31 min on 32 vCPUs (Intel Xeon).", "r²SCAN single point (5 atoms, 256 k-points): 12 s on 4 vCPUs (AMD EPYC).", "r²SCAN ΔSCF core-level binding energy from a ground state and a spin-polarised core-hole run (40 atoms, 32 k-points): 3.5 min on 16 vCPUs (AMD EPYC).", "Together these used 18 vCPU-hours."]}}